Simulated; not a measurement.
{"formula": "CaCoAs2O7", "space_group": "P2_1/c", "property": "dielectric response", "method": {"name": "r²SCAN+U (U = 2.3 eV on Co) finite displacements for the vibrations and the Born charges, by forces and Berry phases, and HSE06 perturbation theory for the electronic permittivity, at 0 K, in its magnetic order", "program": "dft", "known_error": "In our tests of this method on magnetic insulators in which HSE06 gave a value, most of them with a U, the electronic permittivity was typically 5% from the measured one (12 crystals, whose mean errors reached 10%), and the static one typically 7% (15, many measured at room temperature, whose mean errors reached 21%)."}, "notes": ["Perturbation theory here doesn't take r²SCAN with spin, so the electronic permittivity is HSE06's, on the same structure.", "The indices and the reflectance, at normal incidence, hold well below the gap and above the vibrations, and the polarisability is by Clausius and Mossotti's relation. A single permittivity is a mean over directions, and the single index and the reflectance follow from the mean electronic permittivity. The principal indices are listed lowest first, and the birefringence is their spread.", "Tensors have x along a and y in the plane of a and b, and a Born tensor is that of the atom at its site's listed position, with a row for each direction of the field. An element's sites are numbered in the structure's order.", "The listed frequencies are harmonic, at Γ and transverse, with each degenerate set given once. Stability away from Γ wasn't calculated.", "The remaining notes are on the crystal's structure and ground state.", "In our tests on oxides, the gap in r²SCAN with a U missed measured ones by 0.5 eV on average, and was about as often too wide as too narrow.", "r²SCAN+U can choose the wrong magnetic order, or give one to a crystal that really has none."], "structure": {"cell": {"a": 7.372, "b": 8.98, "c": 9.332, "beta": 111.06}, "sites": [["Ca", "4e", 0.2424, 0.0637, 0.0541], ["Co", "4e", 0.3024, 0.0504, 0.6908], ["As", "4e", 0.0847, 0.7361, 0.7735], ["As", "4e", 0.4902, 0.7013, 0.0512], ["O", "4e", 0.0767, 0.6368, 0.6201], ["O", "4e", 0.1244, 0.2311, 0.6954], ["O", "4e", 0.1649, 0.5874, 0.2882], ["O", "4e", 0.2562, 0.6439, 0.9343], ["O", "4e", 0.3515, 0.1884, 0.5388], ["O", "4e", 0.4772, 0.0856, 0.3021], ["O", "4e", 0.4965, 0.6184, 0.5981]], "relaxed_in": "r²SCAN+U (U = 2.3 eV on Co)", "starting_structure": "a calculated one from the Materials Project"}, "values": {"static_permittivity": 8.38, "electronic_permittivity": 3.08, "ionic_permittivity": 5.3, "refractive_index": 1.75, "principal_refractive_indices": [1.735, 1.761, 1.765], "birefringence": 0.029, "reflectance_below_the_gap": 0.075, "electronic_polarisability_Å3_per_formula_unit": 14.1, "static_permittivity_tensor": [[8.32, 0, -0.42], [0, 7.83, 0], [-0.42, 0, 8.99]], "electronic_permittivity_tensor": [[3.11, 0, -0.02], [0, 3.1, 0], [-0.02, 0, 3.01]], "born_charges_e": [{"site": "Ca", "mean": 2.59, "tensor": [[2.45, 0.02, 0.04], [-0.04, 2.69, 0.07], [0.11, -0.21, 2.63]]}, {"site": "Co", "mean": 2.38, "tensor": [[2.46, -0.14, -0.38], [0.03, 2.67, -0.1], [-0.42, -0.09, 2.0]]}, {"site": "As1", "mean": 3.6, "tensor": [[3.79, -0.13, 0.53], [0.29, 3.34, 0.4], [0.32, -0.12, 3.67]]}, {"site": "As2", "mean": 3.62, "tensor": [[3.69, 0.49, 0.04], [-0.22, 3.53, -0.19], [0.19, 0.4, 3.64]]}, {"site": "O1", "mean": -1.73, "tensor": [[-1.55, 0.2, 0.09], [0.14, -1.67, -0.63], [0.11, -0.7, -1.96]]}, {"site": "O2", "mean": -1.71, "tensor": [[-2.52, 0.24, 0.17], [0.28, -1.43, 0.09], [0.02, 0.13, -1.18]]}, {"site": "O3", "mean": -1.68, "tensor": [[-1.48, 0.51, 0.06], [0.58, -2.28, 0.03], [0.16, -0.21, -1.28]]}, {"site": "O4", "mean": -1.86, "tensor": [[-1.97, 0.06, -1.11], [0.07, -1.25, 0.31], [-1.11, 0.22, -2.36]]}, {"site": "O5", "mean": -1.71, "tensor": [[-1.98, 0.01, 0.64], [-0.25, -1.6, 0.31], [0.61, 0.25, -1.56]]}, {"site": "O6", "mean": -1.74, "tensor": [[-1.47, 0.41, 0.04], [0.34, -1.78, -0.53], [0.09, -0.47, -1.97]]}, {"site": "O7", "mean": -1.76, "tensor": [[-1.42, -0.11, -0.11], [-0.11, -2.23, 0.39], [-0.07, 0.5, -1.64]]}], "infrared_active_frequencies_cm-1": [82, 95, 102, 118, 122, 124, 130, 135, 142, 147, 149, 167, 169, 176, 177, 183, 194, 197, 211, 215, 221, 232, 241, 244, 265, 270, 273, 284, 291, 298, 302, 316, 321, 335, 338, 363, 366, 376, 401, 402, 410, 443, 446, 458, 459, 474, 476, 543, 553, 756, 771, 831, 835, 837, 846, 857, 858, 861, 862, 882, 883, 919, 921], "permittivity_that_each_adds": [0.0, 0.14, 0.0, 0.03, 0.11, 0.01, 0.07, 0.12, 0.25, 0.45, 0.03, 0.05, 0.2, 0.03, 0.15, 0.28, 0.08, 0.08, 0.13, 0.14, 0.44, 0.06, 0.01, 0.08, 0.03, 0.1, 0.18, 0.0, 0.14, 0.0, 0.06, 0.1, 0.03, 0.14, 0.14, 0.13, 0.13, 0.08, 0.0, 0.18, 0.0, 0.03, 0.04, 0.0, 0.0, 0.05, 0.1, 0.06, 0.03, 0.18, 0.01, 0.03, 0.14, 0.14, 0.0, 0.03, 0.0, 0.0, 0.04, 0.0, 0.0, 0.02, 0.0], "other_optical_frequencies_cm-1": [53, 77, 96, 96, 110, 112, 115, 118, 125, 133, 137, 145, 147, 149, 157, 158, 171, 183, 183, 194, 202, 208, 216, 221, 225, 243, 253, 266, 277, 277, 282, 286, 294, 302, 313, 313, 355, 357, 358, 366, 379, 406, 417, 423, 431, 439, 443, 458, 461, 489, 550, 560, 763, 767, 825, 839, 852, 853, 855, 861, 867, 874, 881, 889, 902, 930], "highest_polar_longitudinal_frequency_cm-1": 949}, "ground_state": {"method": "r²SCAN+U", "program": "dft", "energy_above_hull_meV_per_atom": 11, "magnetic_order": "antiferromagnetic"}, "notes_on_the_results": {"notes": ["Of the 5.30 that the ions add to the mean permittivity, 0.45 comes from the vibration at 147 cm⁻¹ (kinetic energy 40% O, 31% Ca, 15% Co and 13% As) and 0.44 from that at 221 cm⁻¹ (50% O, 17% Ca, 17% Co and 16% As). The lowest vibration that adds 0.1 or more is at 95 cm⁻¹ (67% O and 23% As), and adds 0.14. The polar vibrations' mean frequency, weighted by what each adds and taken over inverse squares, is 201 cm⁻¹.", "The lowest optical vibration's kinetic energy is 42% As, 32% O and 18% Ca, and the highest one's 79% O and 20% As.", "The structure's symmetry forbids piezoelectricity.", "A comparison in PBEsol, with a U of 3.32 eV on Co, on the crystal relaxed again, gave no result. One of its runs stopped before its end. That relaxation, and any run in PBEsol with phonons or Berry phases, count in this record's times, but not in its values."]}, "run_times": {"this_property": ["r²SCAN+U finite-difference Γ-point phonons with their ground state (44 atoms, 20 k-points, spin-polarised): 88 min on 16 vCPUs (Intel Xeon).", "r²SCAN+U single point with Berry-phase polarisation, 67 runs (44 atoms, 3×3×3 k-mesh, spin-polarised): 44 s to 2.9 min each on 16 vCPUs, summing to 1.7 h.", "HSE06 single point (44 atoms, 6 k-points, spin-polarised): 9.5 min on 16 vCPUs (AMD EPYC).", "HSE06 DFPT permittivity and Born charges with their ground state (44 atoms, 6 k-points, further k-points of its own for the field's response, spin-polarised): 22 min on 32 vCPUs (Intel Xeon).", "PBEsol+U single point, 3 runs (44 atoms, spin-polarised): from 25 s (20 k-points) to 1.9 min (72 k-points) on 16 vCPUs (Intel Xeon), summing to 3.1 min.", "PBEsol+U search for the lowest filling of the orbitals (44 atoms, 6 k-points, spin-polarised, light settings): 10 min on 4 vCPUs (Intel Xeon).", "PBEsol+U relaxation (44 atoms, 20 k-points, spin-polarised, 6 steps): 81 s on 16 vCPUs (Intel Xeon).", "PBEsol+U single point with band energies, 2 runs (44 atoms, 72 k-points, spin-polarised): 1.9 min (bands at 21 k-points) and 3.0 min (bands at 54 k-points) on 16 vCPUs (Intel Xeon).", "PBEsol+U DFPT Γ-point phonons, permittivity and Born charges with their ground state, unfinished (44 atoms, 24 k-points, spin-polarised): 10 h on 16 vCPUs (Intel Xeon).", "Together these used 228 vCPU-hours."]}}